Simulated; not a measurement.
{"formula": "NaCu3Ru4O12", "space_group": "Im-3", "property": "relaxed structure and formation energy", "method": {"name": "r²SCAN", "program": "dft", "known_error": "On oxides and halides in our tests, it missed measured formation enthalpies by 0.07 eV per atom and volumes by 1% on average. Its competing phases and elements may have used any of our builds. Put on one zero, their energies agreed within 0.13 meV per atom in nine of ten, but about one magnetic run in fifty ended in another state."}, "notes": ["A learned potential took the relaxation's first steps, and DFT finished it. No distortion of lower symmetry was looked for, except any that an order of spins or orbitals brings, so the crystal may be unstable against one.", "The hull is built from a list of measured and predicted phases of these elements, in the same method. Most of those were relaxed by a learned potential and then loosely by DFT, which in a few left the potential's cell as it was.", "In our tests the cohesive energies of 22 transition metals missed by 0.4 eV per atom on average, and a compound carries its elements' errors in proportion.", "The states at the Fermi level are averaged over about 0.1 eV.", "The formation energy is relative to bcc Na, fcc Cu, hcp Ru and O₂ molecules.", "Our list of phases has no other structure of this formula, so none was compared.", "r²SCAN binds monovalent Cu in oxides too weakly against divalent Cu and the metal, by about 0.1 eV for each Cu atom in our test against measurement. So it makes Cu₂O unstable against CuO and Cu, though the real one is stable.", "Without a U, r²SCAN can turn an insulating oxide or halide with moments into a metal.", "The calculation leaves out spin–orbit coupling, which is strong on Ru, and can change or remove the moments, and with them the order and any gap.", "r²SCAN can give a metal moments that are too large, or that the real one lacks, and can choose the wrong order."], "structure": {"cell": {"a": 7.38}, "sites": [["Na", "2a", 0, 0, 0], ["Cu", "6b", 0, 0.5, 0.5], ["Ru", "8c", 0.25, 0.25, 0.25], ["O", "24g", 0, 0.1755, 0.3118]], "relaxed_in": "r²SCAN", "before_relaxation": {"source": "a measured one from the Crystallography Open Database", "space_group": "Im-3", "cell": {"a": 7.407}, "sites": [["Na", "2a", 0, 0, 0], ["Cu", "6b", 0, 0.5, 0.5], ["Ru", "8c", 0.25, 0.25, 0.25], ["O", "24g", 0, 0.1777, 0.3111]]}}, "values": {"formation_energy_eV_per_atom": -1.126, "energy_above_hull_meV_per_atom": 0, "cohesive_energy_eV_per_atom": 4.73, "band_gap_eV": 0.0, "states_at_fermi_level_per_eV_per_atom": 0.25, "unenhanced_sommerfeld_coefficient_mJ_per_K2_per_mol_of_atoms": 0.6, "density_g_per_cm3": 6.69, "volume_Å3_per_atom": 10.05, "magnetic_order": "ferrimagnetic", "kind_of_order_is_decided_in_this_method": true, "net_moment_μB_per_formula_unit": 6.0, "dimensions_of_bonding": 3, "is_polar": false, "nearest_neighbours_Å": {"Cu–O": 1.9, "Ru–O": 1.98, "Na–O": 2.64}, "neighbours": {"Na": "12 O at 2.64 Å [NaO₁₂ icosahedron]", "Cu": "4 O at 1.90 Å [CuO₄ square, angles 86 to 94°]", "Ru": "6 O at 1.98 Å [RuO₆ octahedron]", "O": "1 Cu at 1.90 Å, 2 Ru at 1.98 Å and 1 Na at 2.64 Å"}, "shortest_distances_of_other_pairs_Å": {"Na–Ru": 3.2, "Cu–Ru": 3.2, "Na–Cu": 3.69, "Cu–Cu": 3.69, "Ru–Ru": 3.69}, "lowest_mixture_of_other_formulas": [{"formula": "RuO2", "space_group": "P4_2/mnm", "share_of_atoms": 0.45, "formation_energy_eV_per_atom": -1.193, "structure_is_from": "the Materials Project"}, {"formula": "CuO", "space_group": "C2/c", "share_of_atoms": 0.3, "formation_energy_eV_per_atom": -0.771, "structure_is_from": "the Materials Project"}, {"formula": "NaRuO3", "space_group": "R-3", "share_of_atoms": 0.25, "formation_energy_eV_per_atom": -1.409, "structure_is_from": "our own calculations"}], "energy_above_that_mixture_meV_per_atom": -6}, "measured": ["Measured at an unlisted temperature: a = 7.407 Å (Subramanian and Sleight, Solid State Sciences 4, 347, 2002; COD 1532163). The relaxed volume is 1.1% smaller. In the measured cell, the relaxed fractional coordinates put every atom within 0.02 Å of its measured place.", "Measurements find no magnetic order (a Pauli paramagnet; quoted by Krimmel et al., Physical Review B, 2009).", "Measured: volume 10.16 Å³/atom (diffraction)."], "notes_on_the_results": {"notes": ["Through its 12 O, Na shares faces with 8 Ru, and edges with 6 Cu. Through its 4 O, Cu shares edges with 2 Na, and corners with 8 Ru. Through its 6 O, Ru shares faces with 2 Na, and corners with 6 Cu and 6 Ru (Ru–O–Ru 138°).", "The relaxed crystal is itself among the listed phases, one from the Materials Project, and the Materials Project or the COD lists a sample in its space group."]}, "run_times": {"relaxation_and_ground_state": ["r²SCAN single point (20 atoms, 4×4×4 k-mesh, spin-polarised): 26 s on 4 vCPUs (Intel Xeon 6975P-C).", "r²SCAN single point, 5 runs (20 atoms, 5×5×5 k-mesh, spin-polarised, light settings): 15 s to 2.2 min each on 16 vCPUs (AMD EPYC), summing to 3.5 min.", "r²SCAN relaxation (20 atoms, 6×6×6 k-mesh, spin-polarised, 5 steps): 21 s on 4 vCPUs (Intel Xeon 6975P-C).", "r²SCAN relaxation (40 atoms, 96 k-points, spin-polarised, 5 steps): 1.8 min on 16 vCPUs (AMD EPYC).", "r²SCAN single point, 6 runs (20 atoms): from 7 s (5×5×5 k-mesh, light settings) to 19 s (8×8×8 k-mesh, spin-polarised) on 4 vCPUs (AMD EPYC), summing to 74 s.", "r²SCAN single point, 8 runs (spin-polarised): from 7 s (20 atoms, 5×5×5 k-mesh, light settings) to 3.0 min (40 atoms, 256 k-points) on 16 vCPUs (AMD EPYC), summing to 5.6 min.", "r²SCAN single point with band energies (20 atoms, 8×8×8 k-mesh, bands at 90 k-points, spin-polarised): 3 s on one H100 GPU.", "r²SCAN single point with band energies (20 atoms, 8×8×8 k-mesh, bands at 23 k-points, spin-polarised): 13 s on 16 vCPUs (Intel Xeon).", "Together these used 3.1 vCPU-hours and 3 s of an H100."]}}